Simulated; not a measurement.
{"formula": "Nb2IrSe6", "space_group": "C2/m", "property": "Mössbauer parameters", "of": {"nucleus": "193Ir"}, "method": {"name": "r²SCAN+rVV10", "program": "dft", "known_error": "These runs use's own PAW data, which differ from the ground state's."}, "notes": ["Spin–orbit coupling is left out, which can move the gradients at and beside Ir. In our tests it moved some heavy elements' by next to nothing, and Bi's in Bi₂Se₃ by over half."], "values": {"sites": {"Ir": {"isomer_shift_mm_per_s": -1.02, "quadrupole_splitting_mm_per_s": 1.35, "Vzz_1e21_V_per_m2": 8.32, "asymmetry": 0.57, "Vzz_axis": "at 81° to its shortest bond (to Se)"}}}, "structure": {"cell": {"a": 12.918, "b": 3.533, "c": 10.111, "beta": 119.98}, "sites": [["Ir", "2a", 0, 0, 0], ["Nb", "4i", 0.3499, 0, 0.7004], ["Se", "4i", 0.011, 0, 0.7532], ["Se", "4i", 0.3229, 0, 0.415], ["Se", "4i", 0.3421, 0, 0.9398]], "relaxed_in": "r²SCAN+rVV10", "starting_structure": "a calculated one from the Alexandria database"}, "ground_state": {"method": "r²SCAN+rVV10", "program": "dft", "energy_above_hull_meV_per_atom": 85, "magnetic_order": "none"}, "notes_on_the_results": {"notes": ["The parameters are for atoms at rest. Velocities are for the γ ray of 73 keV. The splitting has the sign of eQVzz, for the ground level's tabulated quadrupole moment Q of +751 mb (Stone, IAEA, INDC(NDS)-0833, 2021).", "By Löwdin's projections in the DFT code, Ir's d orbitals hold 7.89 electrons, and dxy + dx²−y² − (dxz + dyz)/2 − dz² is +0.02, with z along the axis of Vzz. These counts move charge from anions to cations, so they compare only between sites with like neighbours, and to about 0.03 electron. A positive imbalance makes Vzz more positive, but uneven p orbitals, which aren't counted, often outweigh it.", "The isomer shift is against Ir metal, from the density at the nucleus by a straight line that is fitted to the measured shifts of 7 sites. So few sites make the known error itself unsure, and five of them are complex ions, which we calculated in salts of our own choice."]}, "run_times": {"this_property": ["r²SCAN+rVV10 single point with electric field gradients (9 atoms, 2,100 k-points): 3.3 min on 16 vCPUs (Intel Xeon).", "r²SCAN+rVV10 single point with electric field gradients on a coarser k-mesh as a check (9 atoms, 960 k-points): 2.0 min on 4 vCPUs (Intel Xeon).", "r²SCAN+rVV10 single point (9 atoms, 450 k-points): 17 s on 16 vCPUs (AMD EPYC).", "Together these used 65 vCPU-minutes."]}}